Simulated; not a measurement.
{"formula": "MgTiNiZn", "space_group": "F-43m", "property": "orbital make-up of the electronic states", "method": {"name": "r²SCAN, with Löwdin's projections of the states", "program": "our DFT code", "known_error": "In our tests on 61 crystals, our DFT code and VASP agreed within 0.05 eV on a centre and 1 point on a share nine times in ten, but another choice of orbitals often changes a share by 10 to 60% of itself, and typically moves a centre by 0.1 eV, or by 0.3 for an early metal's d and 0.7 for a metal's p."}, "notes": ["Our DFT code projects the states on free atoms' orbitals, made orthogonal by Löwdin's method, and our own script averages over energy, so counts and shares are approximate.", "A shell's centre is the mean energy of the middle 80% of its filled states, over all its element's atoms, and its marks are the means around their 10% and 90% points. Its count includes its share of the bonds, so a formally empty shell has one too.", "In our tests against measurement (in arXiv:1505.05245 and arXiv:2007.11150), r²SCAN put the d states of Zn and Cd 1.6 to 3.2 eV too high.", "Energies are from the Fermi level, and states are counted down to −12 eV, or −17 for Ti 3d and Zn 3d. A shell may have gaps between its marks, so its centre is a mean and needn't be a level. Weight in a distant band can pull a mark far out, and the centre too.", "Densities of states are of both spins, and are converged to about 5%, except beside narrow peaks and in dips. Those at the Fermi level are averaged over about 0.1 eV, so beside a steep edge they take in its tail.", "The rest of the states lies in shells that aren't named, such as most elements' outer s, or in no orbital, as between the atoms. Most metals' empty p shells aren't projected on, so their neighbours' counts and shares take in part of that weight."], "structure": {"cell": {"a": 6.131}, "sites": [["Mg", "4a", 0, 0, 0], ["Ti", "4b", 0.5, 0.5, 0.5], ["Ni", "4c", 0.25, 0.25, 0.25], ["Zn", "4d", 0.75, 0.75, 0.75]], "relaxed_in": "r²SCAN", "starting_structure": "a calculated one from the Open Quantum Materials Database"}, "values": {"filled_shells": {"Ti 3d": {"electrons_per_atom": 3.3, "centre_eV": -1.56, "lower_mark_eV": -4.0, "upper_mark_eV": -0.2}, "Ni 3d": {"electrons_per_atom": 8.9, "centre_eV": -1.9, "lower_mark_eV": -2.7, "upper_mark_eV": -1.0}, "Zn 3d": {"electrons_per_atom": 9.9, "centre_eV": -7.47, "lower_mark_eV": -7.6, "upper_mark_eV": -7.4}}, "states_at_the_fermi_level_per_eV_per_atom": 0.58, "mean_states_per_eV_per_atom_in_ranges_from_the_fermi_level": {"−1.5 to 0 eV": 0.68, "−0.3 to 0 eV": 0.78, "0 to 0.3 eV": 0.3, "0 to 1.5 eV": 0.84}, "shares_at_the_fermi_level_percent": {"Ti 3d": 59, "Ni 3d": 20, "Zn 3d": 1, "the rest": 20}, "states_at_the_fermi_level_per_eV_per_atom_of_its_element": {"Ti 3d": 1.36, "Ni 3d": 0.46, "Zn 3d": 0.02}}, "ground_state": {"method": "r²SCAN", "program": "our DFT code", "energy_above_hull_meV_per_atom": 81, "magnetic_order": "none"}, "notes_on_the_results": {"notes": ["Within 1.5 eV of the Fermi level the density of states, per eV and atom and averaged over about 0.1 eV, is highest (2.25) at +1.35 eV. Within 1.5 eV of the Fermi level it is lowest (0.23) at +0.25 eV."]}, "run_times": {"this_property": ["Our DFT code, r²SCAN single point with density of states (4 atoms, 10×10×10 k-mesh, 19×19×19 k-mesh for the density of states): 15 s on 4 vCPUs (AMD EPYC)."]}}